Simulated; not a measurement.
{"step": "C2* → 2 C*", "face": "Pt(111)", "about": "Part of a network of reactions for the thermal atomic layer deposition of Pt on itself. The slab was cut from the crystal at rev-vdW-DF2's lattice (a = 3.954 Å), and is 6.8 Å thick, with its lowest 50% of atoms held. In rev-vdW-DF2's tests of this slab with Cl, CO and an adatom, a finer k-mesh than the energies' moved an energy of adsorption by up to 0.02 eV (1.5%), a wider cell (where the site was the same) by 0.03 eV (1.7%), and more held layers by 0.04 eV (2.7%), where the percentages are of those energies' mean size.", "method": "Plane-wave PAW DFT in our DFT code. rev-vdW-DF2 made the structures and vibrations, from starts that learned potentials proposed, and r²SCAN+rVV10, optB88-vdW and RPBE are single points on those structures. optB88-vdW is close kin to rev-vdW-DF2, so their agreement shows little, and RPBE has no dispersion, so it binds large fragments too weakly. A star marks what is adsorbed. Each fragment is alone in its cell on a clean face, where a film that grows is crowded and rough. Energies are electronic, with no zero-point energy unless they say so. The slab is Pt76, with its lowest 38 atoms held, in a cell of 1.29 nm² by 20 Å, with a dipole correction. Its k-mesh is 2×2 shifted for structures and 3×3 shifted for energies, which are extrapolated from a Gaussian smearing of 0.2 eV. Each energy had a search for lower electronic states. rev-vdW-DF2's also tested for a magnet, and the other methods have spin only where it found one. Wavenumbers are with the slab held still, so by the reduced mass the stretch of a bond to one of its atoms is too low, by up to about half where that atom is much the lighter. Reactants and products are each at their lowest found, and apart, from runs that aren't among those timed here. Atoms count as bonded within 1.22 times the sum of their covalent radii plus 0.1 Å, and hollows of different stacking aren't told apart.", "search": "The learned potential PET-MAD began 18 scans and 40 guesses with the bonds half made, and refined the lowest, which it also tried at 24 other places. Another learned potential climbed from 32 copies of the lowest tops. DFT tried 3 of the lowest paths, and a lower one may exist. Moves between sites and conformers are taken to be faster than the step. One calculator jumped between all these structures, which is the likely cause of any warning on its trajectory's energy.", "known_errors": ["Against 15 barriers of small molecules on Ru, Rh, Ir and NiAl, derived from measurements (three are those of functionals that match molecular beams, one of them RPBE), the mean absolute error was 0.41 eV (46% of the mean size) in rev-vdW-DF2, 0.50 (55%) in r²SCAN+rVV10, 0.35 (39%) in optB88-vdW and 0.16 (18%) in RPBE. On average rev-vdW-DF2 put the 7 from the gas 0.56 eV (77%) too low, the 5 splittings on the surface 0.29 eV (31%) too low and the 3 recombinations 0.28 eV (22%) too high. In rev-vdW-DF2, 29 differences between them of over 0.2 eV (0.87 on average) were 58% off, and 86% had the right sign. So rev-vdW-DF2 missed our pass mark (0.2 eV and 25%, with differences under 50% off and 85% right in sign). RPBE met it. Trends between faces are barely tested. No measured case had a halogen, a precursor or a large ligand, or was on Mo or a silicide.", "No measured case had B, Si, P, a bare cluster or a C–C scission, and the error in an energy of formation grows with each atom.", "A random 162 steps were searched again on PET-MAD alone, about three times as hard and from another seed. In rev-vdW-DF2 its top was over 0.1 eV lower (about 14% of a typical barrier) in 24, and that much higher in 11. Only 10 of the lower ones were converged saddles that lead to the products, and those were at most 0.5 eV lower.", "As a test of the program alone, VASP made r²SCAN+rVV10 single points on the same structures for 1099 steps of smaller fragments without spin. Its barriers differed from our DFT code's by a mean 0.004 eV (0.6% of their mean size), and by at most 0.03."], "outcome": "On the lowest proposed path DFT found no saddle, and its start relaxed straight to the products. The top is no stationary point: DFT relaxed it with its reacting coordinates held where PET-MAD's path was highest, and with springs on any other bond within the adsorbate that was about to part.", "reaction_energy_eV": {"rev-vdW-DF2": -1.22, "r²SCAN+rVV10": -1.44, "optB88-vdW": -1.21, "RPBE": -1.15, "range": "0.29 eV, 23% of their mean size (0.23 eV without RPBE)", "signs": "agree"}, "in_rev-vdW-DF2": {"apart": {"C2*": "C to 3 Pt (×2)", "C*": "C to 3 Pt"}, "along_the_path": {"top": {"eV_against_the_top_on_the_structures_mesh": 0.0, "parting_C1–C2_Å": 1.75, "bonded": "C to 4 Pt; C to 3 Pt"}, "after": {"eV_against_the_top_on_the_structures_mesh": -0.3, "parting_C1–C2_Å": 2.36, "bonded": "C to 4 Pt; C to 3 Pt"}}, "at_the_top": {"bonds_to_the_slab_Å": {"C1–Pt(s)": [1.93, 1.99, 2.03, 2.03], "C2–Pt(s)": [1.91, 1.97, 1.98]}, "own_bonds_Å": {"C1–C2": 1.75}, "bader_charge_e": -0.51, "bader_charges_e": {"C1": -0.26, "C2": -0.25}, "work_function_eV": {"clean": 5.95, "with_it": 5.91}, "d_band_centre_of_the_bonded_atoms_when_clean_eV": -2.29, "largest_move_of_a_slab_atom_Å": 0.57, "wavenumbers_cm-1": "320 500 522 591 619 658", "structure_Å": "C1 0.00 0.00 -0.20; C2 1.44 0.17 0.77; Pt(s) 0.00 0.00 -2.19; Pt(s) 0.94 -1.70 0.39; Pt(s) 0.53 1.88 0.37; Pt(s) -1.89 -0.21 0.15; Pt(s) 3.20 0.39 0.06"}}, "run_times": ["a search for a fragment's poses with the learned potential PET-MAD (78 atoms): 197 s on 16 vCPUs (Intel Xeon).", "a search for a step's saddles with the learned potential PET-MAD (78 atoms): 666 s on 16 vCPUs (Intel Xeon).", "rev-vdW-DF2 search for a saddle and its ends in our DFT code, with the learned potential PET-MAD choosing the steps, 2 runs (78 atoms): 408 to 1,063 s each on 16 vCPUs (AMD EPYC, Intel Xeon).", "rev-vdW-DF2 relaxation of a slab in our DFT code (76 atoms): 85 s on 16 vCPUs (Intel Xeon).", "rev-vdW-DF2 single point on a slab in our DFT code, with a search for lower electronic states, 3 runs (76 to 78 atoms): 29 to 1,024 s each on 16 vCPUs (AMD EPYC, Intel Xeon).", "r²SCAN+rVV10 single point on a slab in our DFT code, with a search for lower electronic states, 2 runs (76 to 78 atoms): 328 to 496 s each on 16 vCPUs (Intel Xeon).", "optB88-vdW single point on a slab in our DFT code, with a search for lower electronic states, 2 runs (76 to 78 atoms): 80 to 121 s each on 16 vCPUs (AMD EPYC, Intel Xeon).", "RPBE single point on a slab in our DFT code, with a search for lower electronic states, 2 runs (76 to 78 atoms): 60 to 171 s each on 16 vCPUs (Intel Xeon).", "searches for saddles and their ends with a learned potential, and not DFT (78 atoms): 15 s on one shared H100.", "rev-vdW-DF2 force constants of an adsorbate by finite differences in our DFT code (78 atoms): 688 s on 16 vCPUs (Intel Xeon)."]}